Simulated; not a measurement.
{"formula": "La3Mg2Zn9", "space_group": "Immm", "property": "plasma frequency and Fermi velocity", "method": {"name": "r²SCAN", "program": "The DFT code and BoltzTraP2 26.3.1", "known_error": "In our tests on 28 metals, its plasma frequencies missed the measured ones by 13% in the median and were mostly too high, most of all in the magnets Fe and FeSn, at 1.7 and 2.6 times the measured."}, "notes": ["BoltzTraP2 interpolated the bands from 2349 irreducible k-points. The sums over the Fermi surface are at 300 K, without spin–orbit coupling. The plasma frequency is Drude's, unscreened. All electrons are taken to have one mean free path λ, which isn't calculated. Correlations that make electrons heavier are left out."], "values": {"plasma_frequency_eV": 2.77, "rms_fermi_velocity_1e5_m_per_s": 3.19, "resistivity_times_mean_free_path_1e-16_ohm_m2": 24.1, "lowest_plasma_frequency_eV": 2.24, "highest_plasma_frequency_eV": 3.35, "resistivity_times_mean_free_path_along_best_axis_1e-16_ohm_m2": 17.0, "resistivity_times_mean_free_path_along_worst_axis_1e-16_ohm_m2": 35.7}, "structure": {"cell": {"a": 4.552, "b": 8.979, "c": 13.906}, "sites": [["La", "2a", 0, 0, 0], ["La", "4i", 0, 0, 0.2914], ["Mg", "4h", 0, 0.1845, 0.5], ["Zn", "2d", 0.5, 0, 0.5], ["Zn", "8l", 0, 0.2805, 0.1397], ["Zn", "8l", 0, 0.3592, 0.3386]], "relaxed_in": "r²SCAN", "starting_structure": "a calculated one from the Alexandria database"}, "ground_state": {"method": "r²SCAN", "program": "dft", "energy_above_hull_meV_per_atom": 4, "magnetic_order": "none"}, "notes_on_the_results": {"notes": ["The plasma frequency is 3.35 eV along a, 2.61 along c and 2.24 along b, with a root mean square of 2.77. On their own k-mesh, these sums have 0.59 states per eV and atom at the Fermi level.", "The resistivity times λ is 17.0 × 10⁻¹⁶ Ω m² along a, 26.6 along c and 35.7 along b, with a harmonic mean of 24.1."]}, "run_times": {"this_property": ["r²SCAN single point with band energies, 11 runs (14 atoms, 144 k-points): from 14 s (bands at 54 k-points) to 52 s (bands at 903 k-points) on 16 vCPUs (AMD EPYC), summing to 7.0 min.", "BoltzTraP2, band interpolation and Boltzmann transport, 5 runs (14 atoms, 7 bands): from 3 s (54 irreducible k-points) to 36 s (2,349 irreducible k-points) on 4 vCPUs (Intel Xeon), summing to 55 s.", "Together these used 1.9 vCPU-hours."]}}